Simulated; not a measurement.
{"material": "amorphous Zr₀.₉Zn₀.₁O₁.₉ on GaN", "family": "amorphous insulators on GaN and silicon carbide", "design": {"channel": "GaN", "host": "Zr", "guest": "Zn", "share": 0.1, "nitrogen": 0}, "what": "one periodic stack of amorphous Zr₀.₉Zn₀.₁O₁.₉ and GaN(0001), with two interfaces", "formula": "Ga120Zn4Zr33H18N120O79", "method": "Quenched from the melt with the learned potential PET-MAD, and partly relaxed in r²SCAN with the channel's inner planes held. The barriers use this stack's line-up, HSE06 edges for the channel, and dielectric-dependent PBE0 edges for the vibrating glass. The channel is two mirrored halves, whose backs are capped with hydrogen and face each other across a gap.", "check_against_measurements": {"summary": "Barriers for holes were compared with 18 photoemission values from three groups, mostly of simple oxides on GaN. A change of insulator within one group's values was 0.63 eV off, against 1.03 eV for predicting no change, but among the metal oxides alone it was hardly better than predicting no change. Barriers for electrons failed the same check (1.6 eV off, no better than no change), and oxynitrides, the interface's own dipole and the other properties are unchecked.", "properties": {"barrier for holes": {"bar": "missed, with an error in a change of 0.63 eV, where 0.5 was allowed and predicting no change gives 1.03", "least_change_taken_as_resolved": "0.65 eV"}}, "failed": {"barrier for electrons": "an error in a change of 1.63 eV, against a bar of 0.50 and 1.60 for predicting no change"}}, "known_limit": "Against 12 measured cases on GaN and SiC, ten of this method's conduction edges were within about 0.8 eV, as often high as low. MgO's was about 3 eV too low, and that of an oxide of Al and Ti 1.5 eV too high. So a change in the barrier for electrons between insulators was no better than predicting none.", "caveats": ["By our own rule, a cell is partly crystallised if its cations' strongest Bragg peak is over half a perfect crystal's. Glassy ones have 0.15 to 0.4 of it, and some lie between.", "The hybrid's gaps of these glasses can miss those of real films by about 2 eV either way. Silica's is 9.9 eV against a measured 8.9 (Afanas'ev and Stesmans, 2000), and MgO's barriers on GaN are 2.3 eV for holes and 0.1 for electrons, against a measured 1.2 and 2.8 (Supardan and colleagues, 2019)."], "against_photoemission": "This very pair wasn't compared. In the check's ZrO₂ on GaN, the insulator's conduction edge over the channel's valence edge is 0.32 eV below one group's measured value, and the barrier for holes is 0.75 eV above one group's measured value. This design may miss by another amount.", "quench_ps": 13.8, "partly_crystallised": false, "strongest_bragg_peak_of_the_cations": 0.346, "barriers_ev": {"electrons": 1.363, "holes": 1.021}, "r2scan_gap_at_one_k_point_ev": 2.401, "largest_force_left_ev_angstrom": 0.04, "structure_from_learned_potential": {"lattice_angstrom": [[9.567, 5.524, 0.0], [-9.567, 5.524, 0.0], [0.0, 0.0, 44.475]], "sites_fractional": [["Ga", 0.9994, 0.4981, 0.6328], ["Ga", 0.1653, 0.8364, 0.6327], ["Ga", 0.9942, 0.9926, 0.6299], ["Ga", 0.1643, 0.3318, 0.6303], ["Ga", 0.3312, 0.6636, 0.6316], ["Ga", 0.3328, 0.1645, 0.6296], ["Ga", 0.4994, 0.4979, 0.6293], ["Ga", 0.6652, 0.8342, 0.6305], ["Ga", 0.4944, 0.9964, 0.6296], ["Ga", 0.6655, 0.3325, 0.6304], ["Ga", 0.8355, 0.6662, 0.6342], ["Ga", 0.8282, 0.1633, 0.6296], ["N", 0.1652, 0.6673, 0.6186], ["N", 0.3296, 0.9971, 0.6155], ["N", 0.1634, 0.1632, 0.6171], ["N", 0.3314, 0.4975, 0.6161], ["N", 0.4961, 0.8296, 0.6162], ["N", 0.4993, 0.3322, 0.6157], ["N", 0.6695, 0.6673, 0.6177], ["N", 0.8306, 0.9972, 0.6154], ["N", 0.6619, 0.1646, 0.6162], ["N", 0.8345, 0.5005, 0.6175], ["N", 0.9977, 0.8289, 0.6166], ["N", 0.9968, 0.3326, 0.6165], ["Ga", 0.1663, 0.667, 0.5736], ["Ga", 0.3324, 0.9991, 0.5722], ["Ga", 0.1662, 0.1662, 0.5727], ["Ga", 0.333, 0.4999, 0.5724], ["Ga", 0.4994, 0.8325, 0.5724], ["Ga", 0.5002, 0.3331, 0.5721], ["Ga", 0.6683, 0.6672, 0.5731], ["Ga", 0.833, 0.9995, 0.572], ["Ga", 0.666, 0.1666, 0.5723], ["Ga", 0.8341, 0.5008, 0.5733], ["Ga", 0.9996, 0.8321, 0.5729], ["Ga", 0.9995, 0.3338, 0.5726], ["N", 0.0, 0.5, 0.5581], ["N", 0.1667, 0.8333, 0.5581], ["N", 0.0, 0.0, 0.5581], ["N", 0.1667, 0.3333, 0.5581], ["N", 0.3333, 0.6667, 0.5581], ["N", 0.3333, 0.1667, 0.5581], ["N", 0.5, 0.5, 0.5581], ["N", 0.6667, 0.8333, 0.5581], ["N", 0.5, 0.0, 0.5581], ["N", 0.6667, 0.3333, 0.5581], ["N", 0.8333, 0.6667, 0.5581], ["N", 0.8333, 0.1667, 0.5581], ["Ga", 0.0, 0.5, 0.5141], ["Ga", 0.1667, 0.8333, 0.5141], ["Ga", 0.0, 0.0, 0.5141], ["Ga", 0.1667, 0.3333, 0.5141], ["Ga", 0.3333, 0.6667, 0.5141], ["Ga", 0.3333, 0.1667, 0.5141], ["Ga", 0.5, 0.5, 0.5141], ["Ga", 0.6667, 0.8333, 0.5141], ["Ga", 0.5, 0.0, 0.5141], ["Ga", 0.6667, 0.3333, 0.5141], ["Ga", 0.8333, 0.6667, 0.5141], ["Ga", 0.8333, 0.1667, 0.5141], ["N", 0.1667, 0.6667, 0.4997], ["N", 0.3333, 1.0, 0.4997], ["N", 0.1667, 0.1667, 0.4997], ["N", 0.3333, 0.5, 0.4997], ["N", 0.5, 0.8333, 0.4997], ["N", 0.5, 0.3333, 0.4997], ["N", 0.6667, 0.6667, 0.4997], ["N", 0.8333, 1.0, 0.4997], ["N", 0.6667, 0.1667, 0.4997], ["N", 0.8333, 0.5, 0.4997], ["N", 0.0, 0.8333, 0.4997], ["N", 1.0, 0.3333, 0.4997], ["Ga", 0.1667, 0.6667, 0.4557], ["Ga", 0.3333, 1.0, 0.4557], ["Ga", 0.1667, 0.1667, 0.4557], ["Ga", 0.3333, 0.5, 0.4557], ["Ga", 0.5, 0.8333, 0.4557], ["Ga", 0.5, 0.3333, 0.4557], ["Ga", 0.6667, 0.6667, 0.4557], ["Ga", 0.8333, 1.0, 0.4557], ["Ga", 0.6667, 0.1667, 0.4557], ["Ga", 0.8333, 0.5, 0.4557], ["Ga", 0.0, 0.8333, 0.4557], ["Ga", 1.0, 0.3333, 0.4557], ["N", 0.0, 0.5, 0.4413], ["N", 0.1667, 0.8333, 0.4413], ["N", 0.0, 0.0, 0.4413], ["N", 0.1667, 0.3333, 0.4413], ["N", 0.3333, 0.6667, 0.4413], ["N", 0.3333, 0.1667, 0.4413], ["N", 0.5, 0.5, 0.4413], ["N", 0.6667, 0.8333, 0.4413], ["N", 0.5, 0.0, 0.4413], ["N", 0.6667, 0.3333, 0.4413], ["N", 0.8333, 0.6667, 0.4413], ["N", 0.8333, 0.1667, 0.4413], ["Ga", 0.0, 0.5, 0.3973], ["Ga", 0.1667, 0.8333, 0.3973], ["Ga", 0.0, 0.0, 0.3973], ["Ga", 0.1667, 0.3333, 0.3973], ["Ga", 0.3333, 0.6667, 0.3973], ["Ga", 0.3333, 0.1667, 0.3973], ["Ga", 0.5, 0.5, 0.3973], ["Ga", 0.6667, 0.8333, 0.3973], ["Ga", 0.5, 0.0, 0.3973], ["Ga", 0.6667, 0.3333, 0.3973], ["Ga", 0.8333, 0.6667, 0.3973], ["Ga", 0.8333, 0.1667, 0.3973], ["N", 0.1667, 0.6667, 0.3829], ["N", 0.3333, 1.0, 0.3829], ["N", 0.1667, 0.1667, 0.3829], ["N", 0.3333, 0.5, 0.3829], ["N", 0.5, 0.8333, 0.3829], ["N", 0.5, 0.3333, 0.3829], ["N", 0.6667, 0.6667, 0.3829], ["N", 0.8333, 1.0, 0.3829], ["N", 0.6667, 0.1667, 0.3829], ["N", 0.8333, 0.5, 0.3829], ["N", 0.0, 0.8333, 0.3829], ["N", 1.0, 0.3333, 0.3829], ["H", 0.3333, 1.0, 0.36], ["H", 0.1667, 0.1667, 0.36], ["H", 0.3333, 0.5, 0.36], ["H", 0.5, 0.8333, 0.36], ["H", 0.6667, 0.6667, 0.36], ["H", 0.6667, 0.1667, 0.36], ["H", 0.8333, 0.5, 0.36], ["H", 0.0, 0.8333, 0.36], ["H", 1.0, 0.3333, 0.36], ["Ga", 0.9986, 0.5017, 0.0017], ["Ga", 0.1703, 0.84, 0.001], ["Ga", 0.999, 0.9985, 0.9976], ["Ga", 0.1685, 0.3351, 0.9997], ["Ga", 0.3341, 0.671, 0.9967], ["Ga", 0.3344, 0.1681, 0.0002], ["Ga", 0.4961, 0.4974, 0.0017], ["Ga", 0.664, 0.8373, 0.0017], ["Ga", 0.5027, 0.0049, 0.9999], ["Ga", 0.6678, 0.3352, 0.9998], ["Ga", 0.8314, 0.6686, 0.002], ["Ga", 0.836, 0.17, 0.9997], ["N", 0.1675, 0.6696, 0.0137], ["N", 0.3366, 0.0042, 0.015], ["N", 0.1651, 0.1664, 0.0134], ["N", 0.3313, 0.5038, 0.0139], ["N", 0.4958, 0.8359, 0.0143], ["N", 0.5011, 0.3332, 0.0147], ["N", 0.6634, 0.6675, 0.0152], ["N", 0.8354, 0.0032, 0.0136], ["N", 0.6702, 0.1696, 0.0144], ["N", 0.8325, 0.5018, 0.0151], ["N", 0.0004, 0.8347, 0.0143], ["N", 0.0021, 0.3354, 0.0142], ["Ga", 0.1677, 0.6674, 0.0579], ["Ga", 0.3342, 0.0008, 0.0586], ["Ga", 0.1662, 0.1663, 0.0577], ["Ga", 0.3327, 0.5011, 0.058], ["Ga", 0.4985, 0.8333, 0.0581], ["Ga", 0.5003, 0.333, 0.0585], ["Ga", 0.6661, 0.6666, 0.0588], ["Ga", 0.8343, 0.0008, 0.0579], ["Ga", 0.6672, 0.167, 0.0582], ["Ga", 0.833, 0.4999, 0.0588], ["Ga", 0.0004, 0.834, 0.0583], ["Ga", 0.0004, 0.3333, 0.0583], ["N", 0.0, 0.5, 0.0728], ["N", 0.1667, 0.8333, 0.0728], ["N", 0.0, 0.0, 0.0728], ["N", 0.1667, 0.3333, 0.0728], ["N", 0.3333, 0.6667, 0.0728], ["N", 0.3333, 0.1667, 0.0728], ["N", 0.5, 0.5, 0.0728], ["N", 0.6667, 0.8333, 0.0728], ["N", 0.5, 0.0, 0.0728], ["N", 0.6667, 0.3333, 0.0728], ["N", 0.8333, 0.6667, 0.0728], ["N", 0.8333, 0.1667, 0.0728], ["Ga", 0.0, 0.5, 0.1168], ["Ga", 0.1667, 0.8333, 0.1168], ["Ga", 0.0, 0.0, 0.1168], ["Ga", 0.1667, 0.3333, 0.1168], ["Ga", 0.3333, 0.6667, 0.1168], ["Ga", 0.3333, 0.1667, 0.1168], ["Ga", 0.5, 0.5, 0.1168], ["Ga", 0.6667, 0.8333, 0.1168], ["Ga", 0.5, 0.0, 0.1168], ["Ga", 0.6667, 0.3333, 0.1168], ["Ga", 0.8333, 0.6667, 0.1168], ["Ga", 0.8333, 0.1667, 0.1168], ["N", 0.1667, 0.6667, 0.1312], ["N", 0.3333, 1.0, 0.1312], ["N", 0.1667, 0.1667, 0.1312], ["N", 0.3333, 0.5, 0.1312], ["N", 0.5, 0.8333, 0.1312], ["N", 0.5, 0.3333, 0.1312], ["N", 0.6667, 0.6667, 0.1312], ["N", 0.8333, 1.0, 0.1312], ["N", 0.6667, 0.1667, 0.1312], ["N", 0.8333, 0.5, 0.1312], ["N", 0.0, 0.8333, 0.1312], ["N", 1.0, 0.3333, 0.1312], ["Ga", 0.1667, 0.6667, 0.1752], ["Ga", 0.3333, 1.0, 0.1752], ["Ga", 0.1667, 0.1667, 0.1752], ["Ga", 0.3333, 0.5, 0.1752], ["Ga", 0.5, 0.8333, 0.1752], ["Ga", 0.5, 0.3333, 0.1752], ["Ga", 0.6667, 0.6667, 0.1752], ["Ga", 0.8333, 1.0, 0.1752], ["Ga", 0.6667, 0.1667, 0.1752], ["Ga", 0.8333, 0.5, 0.1752], ["Ga", 0.0, 0.8333, 0.1752], ["Ga", 1.0, 0.3333, 0.1752], ["N", 0.0, 0.5, 0.1896], ["N", 0.1667, 0.8333, 0.1896], ["N", 0.0, 0.0, 0.1896], ["N", 0.1667, 0.3333, 0.1896], ["N", 0.3333, 0.6667, 0.1896], ["N", 0.3333, 0.1667, 0.1896], ["N", 0.5, 0.5, 0.1896], ["N", 0.6667, 0.8333, 0.1896], ["N", 0.5, 0.0, 0.1896], ["N", 0.6667, 0.3333, 0.1896], ["N", 0.8333, 0.6667, 0.1896], ["N", 0.8333, 0.1667, 0.1896], ["Ga", 0.0, 0.5, 0.2336], ["Ga", 0.1667, 0.8333, 0.2336], ["Ga", 0.0, 0.0, 0.2336], ["Ga", 0.1667, 0.3333, 0.2336], ["Ga", 0.3333, 0.6667, 0.2336], ["Ga", 0.3333, 0.1667, 0.2336], ["Ga", 0.5, 0.5, 0.2336], ["Ga", 0.6667, 0.8333, 0.2336], ["Ga", 0.5, 0.0, 0.2336], ["Ga", 0.6667, 0.3333, 0.2336], ["Ga", 0.8333, 0.6667, 0.2336], ["Ga", 0.8333, 0.1667, 0.2336], ["N", 0.1667, 0.6667, 0.248], ["N", 0.3333, 1.0, 0.248], ["N", 0.1667, 0.1667, 0.248], ["N", 0.3333, 0.5, 0.248], ["N", 0.5, 0.8333, 0.248], ["N", 0.5, 0.3333, 0.248], ["N", 0.6667, 0.6667, 0.248], ["N", 0.8333, 1.0, 0.248], ["N", 0.6667, 0.1667, 0.248], ["N", 0.8333, 0.5, 0.248], ["N", 0.0, 0.8333, 0.248], ["N", 1.0, 0.3333, 0.248], ["H", 0.3333, 1.0, 0.2709], ["H", 0.1667, 0.1667, 0.2709], ["H", 0.3333, 0.5, 0.2709], ["H", 0.5, 0.8333, 0.2709], ["H", 0.6667, 0.6667, 0.2709], ["H", 0.6667, 0.1667, 0.2709], ["H", 0.8333, 0.5, 0.2709], ["H", 0.0, 0.8333, 0.2709], ["H", 1.0, 0.3333, 0.2709], ["Zr", 0.6338, 0.6666, 0.9408], ["Zr", 0.872, 0.208, 0.756], ["O", 0.6402, 0.8218, 0.9612], ["Zr", 0.8307, 0.4792, 0.6998], ["O", 0.6871, 0.1815, 0.783], ["O", 0.0944, 0.2078, 0.8411], ["O", 0.9668, 0.5826, 0.7956], ["O", 0.8504, 0.1959, 0.9572], ["O", 0.1527, 0.6091, 0.7361], ["Zr", 0.5045, 0.3908, 0.8098], ["O", 0.8635, 0.6697, 0.6764], ["O", 0.8576, 0.9955, 0.8233], ["O", 0.9633, 0.3414, 0.792], ["O", 0.4274, 0.1804, 0.7838], ["O", 0.8867, 0.7588, 0.7937], ["O", 0.7655, 0.9998, 0.7741], ["Zr", 0.3433, 0.0207, 0.9317], ["O", 0.7986, 0.3231, 0.7321], ["O", 0.3117, 0.3334, 0.7882], ["O", 0.4985, 0.8056, 0.7978], ["Zn", 0.1336, 0.6811, 0.9426], ["O", 0.1517, 0.5509, 0.9095], ["O", 0.9877, 0.9697, 0.9571], ["O", 0.7175, 0.0785, 0.8973], ["Zr", 0.3607, 0.694, 0.9087], ["O", 0.403, 0.702, 0.8624], ["O", 0.8145, 0.7115, 0.8521], ["O", 0.1411, 0.6926, 0.8535], ["O", 0.6535, 0.4907, 0.9058], ["O", 0.1861, 0.9912, 0.9042], ["Zr", 0.1782, 0.119, 0.8686], ["O", 0.3246, 0.6312, 0.6731], ["Zr", 0.6441, 0.7059, 0.8674], ["Zr", 0.313, 0.0188, 0.8152], ["Zr", 0.8013, 0.3688, 0.8124], ["O", 0.9941, 0.5008, 0.9595], ["O", 0.6827, 0.4267, 0.7838], ["O", 0.9655, 0.9697, 0.6714], ["O", 0.3369, 0.167, 0.9586], ["O", 0.6629, 0.8981, 0.8563], ["Zr", 0.5029, 0.651, 0.6963], ["O", 0.5188, 0.0408, 0.9584], ["O", 0.5201, 0.498, 0.8495], ["O", 0.1963, 0.8627, 0.9593], ["O", 0.3286, 0.2808, 0.8962], ["Zr", 0.1421, 0.3451, 0.8057], ["O", 0.5035, 0.6348, 0.906], ["Zn", 0.5004, 0.3438, 0.6911], ["O", 0.3435, 0.5245, 0.7267], ["Zr", 0.5916, 0.2525, 0.7498], ["O", 0.8046, 0.6558, 0.9603], ["O", 0.9222, 0.6451, 0.7323], ["O", 0.3595, 0.168, 0.6705], ["O", 0.0003, 0.4934, 0.6758], ["Zr", 0.522, 0.3365, 0.8775], ["O", 0.1394, 0.3239, 0.6717], ["O", 0.618, 0.3269, 0.8376], ["Zr", 0.7467, 0.6283, 0.7578], ["Zr", 0.63, 0.983, 0.7004], ["Zr", 0.2369, 0.1692, 0.7569], ["O", 0.6926, 0.3439, 0.9585], ["O", 0.5065, 0.8108, 0.7261], ["Zr", 0.9885, 0.1479, 0.694], ["O", 0.4823, 0.4853, 0.9602], ["O", 0.0101, 0.2892, 0.8903], ["O", 0.5027, 0.4986, 0.6711], ["O", 0.1821, 0.8898, 0.7311], ["O", 0.1469, 0.0089, 0.7842], ["O", 0.3565, 0.199, 0.8416], ["O", 0.5192, 0.1777, 0.905], ["O", 0.2328, 0.8144, 0.7972], ["O", 0.2816, 0.5594, 0.7905], ["Zr", 0.4613, 0.6627, 0.7643], ["O", 0.8118, 0.1312, 0.67], ["Zr", 0.2988, 0.6953, 0.8257], ["O", 0.7701, 0.7788, 0.9065], ["O", 0.9873, 0.6908, 0.9149], ["Zr", 0.0194, 0.3472, 0.9336], ["Zr", 0.3444, 0.0193, 0.6991], ["O", 0.1703, 0.8756, 0.6737], ["Zr", 0.9773, 0.7153, 0.8324], ["O", 0.3958, 0.8874, 0.906], ["Zn", 0.5358, 0.9718, 0.8737], ["Zr", 0.6649, 0.9989, 0.8117], ["Zr", 0.872, 0.0998, 0.8654], ["Zr", 0.6795, 0.175, 0.9305], ["O", 0.0382, 0.3107, 0.7248], ["O", 0.8165, 0.0615, 0.7216], ["O", 0.1335, 0.9386, 0.8417], ["Zr", 0.0007, 0.854, 0.7055], ["O", 0.8505, 0.3706, 0.9097], ["O", 0.8819, 0.4998, 0.8495], ["O", 0.7887, 0.193, 0.838], ["O", 0.0483, 0.175, 0.7726], ["O", 0.5342, 0.0754, 0.7245], ["O", 0.6332, 0.8285, 0.6721], ["Zn", 0.3316, 0.3241, 0.9391], ["Zr", 0.0982, 0.7126, 0.7611], ["O", 0.1081, 0.0829, 0.7191], ["O", 0.1682, 0.3334, 0.9569], ["Zr", 0.8162, 0.5134, 0.9304], ["O", 0.6173, 0.6635, 0.7335], ["O", 0.1544, 0.4766, 0.8399], ["Zr", 0.1675, 0.492, 0.7032], ["O", 0.4625, 0.9819, 0.8339], ["O", 0.6741, 0.3536, 0.6718], ["O", 0.3204, 0.6788, 0.9551], ["O", 0.651, 0.4433, 0.7267], ["O", 0.8821, 0.848, 0.7418], ["Zr", 0.9287, 0.959, 0.7844], ["O", 0.5707, 0.5841, 0.7872], ["Zr", 0.032, 0.4862, 0.8708], ["O", 0.9792, 0.0195, 0.8878], ["O", 0.4759, 0.9813, 0.6712], ["O", 0.399, 0.2079, 0.7269], ["Zr", 0.9785, 0.878, 0.9196]]}, "structure_after_r2scan": {"lattice_angstrom": [[9.567, 5.524, 0.0], [-9.567, 5.524, 0.0], [0.0, 0.0, 44.475]], "sites_fractional": [["Ga", 0.0003, 0.4979, 0.6328], ["Ga", 0.1664, 0.8368, 0.6326], ["Ga", 0.9948, 0.9924, 0.63], ["Ga", 0.1652, 0.3316, 0.6303], ["Ga", 0.3322, 0.6634, 0.6316], ["Ga", 0.3341, 0.1645, 0.6298], ["Ga", 0.5004, 0.4978, 0.6295], ["Ga", 0.666, 0.834, 0.6304], ["Ga", 0.4954, 0.9961, 0.6297], ["Ga", 0.6667, 0.3326, 0.6304], ["Ga", 0.8368, 0.6663, 0.6341], ["Ga", 0.8293, 0.1632, 0.6297], ["N", 0.1662, 0.6673, 0.6186], ["N", 0.331, 0.9974, 0.6155], ["N", 0.1643, 0.1629, 0.6171], ["N", 0.3324, 0.4974, 0.6162], ["N", 0.497, 0.8295, 0.6162], ["N", 0.5005, 0.3324, 0.6157], ["N", 0.6704, 0.6672, 0.6177], ["N", 0.8314, 0.9971, 0.6154], ["N", 0.6629, 0.1645, 0.6163], ["N", 0.8358, 0.5006, 0.6174], ["N", 0.9988, 0.8292, 0.6166], ["N", 0.9978, 0.3325, 0.6165], ["Ga", 0.1664, 0.667, 0.5736], ["Ga", 0.3326, 0.9992, 0.5722], ["Ga", 0.1663, 0.1661, 0.5728], ["Ga", 0.3332, 0.4998, 0.5724], ["Ga", 0.4994, 0.8326, 0.5725], ["Ga", 0.5003, 0.3332, 0.5722], ["Ga", 0.6684, 0.6673, 0.5732], ["Ga", 0.833, 0.9995, 0.5721], ["Ga", 0.666, 0.1665, 0.5725], ["Ga", 0.8343, 0.5009, 0.5733], ["Ga", 0.9997, 0.8321, 0.5729], ["Ga", 0.9996, 0.3338, 0.5727], ["N", 0.0, 0.5, 0.5581], ["N", 0.1667, 0.8333, 0.5581], ["N", 0.0, 0.0, 0.5581], ["N", 0.1667, 0.3333, 0.5581], ["N", 0.3333, 0.6667, 0.5581], ["N", 0.3333, 0.1667, 0.5581], ["N", 0.5, 0.5, 0.5581], ["N", 0.6667, 0.8333, 0.5581], ["N", 0.5, 0.0, 0.5581], ["N", 0.6667, 0.3333, 0.5581], ["N", 0.8333, 0.6667, 0.5581], ["N", 0.8333, 0.1667, 0.5581], ["Ga", 0.0, 0.5, 0.5141], ["Ga", 0.1667, 0.8333, 0.5141], ["Ga", 0.0, 0.0, 0.5141], ["Ga", 0.1667, 0.3333, 0.5141], ["Ga", 0.3333, 0.6667, 0.5141], ["Ga", 0.3333, 0.1667, 0.5141], ["Ga", 0.5, 0.5, 0.5141], ["Ga", 0.6667, 0.8333, 0.5141], ["Ga", 0.5, 0.0, 0.5141], ["Ga", 0.6667, 0.3333, 0.5141], ["Ga", 0.8333, 0.6667, 0.5141], ["Ga", 0.8333, 0.1667, 0.5141], ["N", 0.1667, 0.6667, 0.4997], ["N", 0.3333, 1.0, 0.4997], ["N", 0.1667, 0.1667, 0.4997], ["N", 0.3333, 0.5, 0.4997], ["N", 0.5, 0.8333, 0.4997], ["N", 0.5, 0.3333, 0.4997], ["N", 0.6667, 0.6667, 0.4997], ["N", 0.8333, 1.0, 0.4997], ["N", 0.6667, 0.1667, 0.4997], ["N", 0.8333, 0.5, 0.4997], ["N", 0.0, 0.8333, 0.4997], ["N", 1.0, 0.3333, 0.4997], ["Ga", 0.1667, 0.6667, 0.4557], ["Ga", 0.3333, 1.0, 0.4557], ["Ga", 0.1667, 0.1667, 0.4557], ["Ga", 0.3333, 0.5, 0.4557], ["Ga", 0.5, 0.8333, 0.4557], ["Ga", 0.5, 0.3333, 0.4557], ["Ga", 0.6667, 0.6667, 0.4557], ["Ga", 0.8333, 1.0, 0.4557], ["Ga", 0.6667, 0.1667, 0.4557], ["Ga", 0.8333, 0.5, 0.4557], ["Ga", 0.0, 0.8333, 0.4557], ["Ga", 1.0, 0.3333, 0.4557], ["N", 0.0, 0.5, 0.4413], ["N", 0.1667, 0.8333, 0.4413], ["N", 0.0, 0.0, 0.4413], ["N", 0.1667, 0.3333, 0.4413], ["N", 0.3333, 0.6667, 0.4413], ["N", 0.3333, 0.1667, 0.4413], ["N", 0.5, 0.5, 0.4413], ["N", 0.6667, 0.8333, 0.4413], ["N", 0.5, 0.0, 0.4413], ["N", 0.6667, 0.3333, 0.4413], ["N", 0.8333, 0.6667, 0.4413], ["N", 0.8333, 0.1667, 0.4413], ["Ga", 0.0, 0.5, 0.3973], ["Ga", 0.1667, 0.8333, 0.3973], ["Ga", 0.0, 0.0, 0.3973], ["Ga", 0.1667, 0.3333, 0.3973], ["Ga", 0.3333, 0.6667, 0.3973], ["Ga", 0.3333, 0.1667, 0.3973], ["Ga", 0.5, 0.5, 0.3973], ["Ga", 0.6667, 0.8333, 0.3973], ["Ga", 0.5, 0.0, 0.3973], ["Ga", 0.6667, 0.3333, 0.3973], ["Ga", 0.8333, 0.6667, 0.3973], ["Ga", 0.8333, 0.1667, 0.3973], ["N", 0.1667, 0.6667, 0.3829], ["N", 0.3333, 1.0, 0.3829], ["N", 0.1667, 0.1667, 0.3829], ["N", 0.3333, 0.5, 0.3829], ["N", 0.5, 0.8333, 0.3829], ["N", 0.5, 0.3333, 0.3829], ["N", 0.6667, 0.6667, 0.3829], ["N", 0.8333, 1.0, 0.3829], ["N", 0.6667, 0.1667, 0.3829], ["N", 0.8333, 0.5, 0.3829], ["N", 0.0, 0.8333, 0.3829], ["N", 1.0, 0.3333, 0.3829], ["H", 0.3333, 1.0, 0.36], ["H", 0.1667, 0.1667, 0.36], ["H", 0.3333, 0.5, 0.36], ["H", 0.5, 0.8333, 0.36], ["H", 0.6667, 0.6667, 0.36], ["H", 0.6667, 0.1667, 0.36], ["H", 0.8333, 0.5, 0.36], ["H", 0.0, 0.8333, 0.36], ["H", 1.0, 0.3333, 0.36], ["Ga", 0.0002, 0.5016, 0.0016], ["Ga", 0.1717, 0.8397, 0.0008], ["Ga", 0.0002, 0.9984, 0.9976], ["Ga", 0.1701, 0.3349, 0.9996], ["Ga", 0.3354, 0.6709, 0.9968], ["Ga", 0.3356, 0.1679, 0.0001], ["Ga", 0.4974, 0.4975, 0.0015], ["Ga", 0.6651, 0.8371, 0.0014], ["Ga", 0.504, 0.0051, 0.9998], ["Ga", 0.6693, 0.3351, 0.9996], ["Ga", 0.8327, 0.6682, 0.0019], ["Ga", 0.8372, 0.1698, 0.9996], ["N", 0.1689, 0.6697, 0.0137], ["N", 0.3377, 0.0041, 0.015], ["N", 0.1665, 0.1662, 0.0134], ["N", 0.3326, 0.5038, 0.0139], ["N", 0.4973, 0.8361, 0.0142], ["N", 0.5024, 0.3333, 0.0147], ["N", 0.6649, 0.6676, 0.0151], ["N", 0.8364, 0.003, 0.0136], ["N", 0.6716, 0.1698, 0.0144], ["N", 0.8339, 0.5017, 0.0151], ["N", 0.0018, 0.8345, 0.0143], ["N", 0.0036, 0.3353, 0.0142], ["Ga", 0.1678, 0.6674, 0.0579], ["Ga", 0.3344, 0.0008, 0.0585], ["Ga", 0.1663, 0.1663, 0.0577], ["Ga", 0.3328, 0.5011, 0.0579], ["Ga", 0.4986, 0.8334, 0.058], ["Ga", 0.5005, 0.333, 0.0584], ["Ga", 0.6662, 0.6667, 0.0587], ["Ga", 0.8343, 0.0008, 0.0578], ["Ga", 0.6673, 0.167, 0.0582], ["Ga", 0.8331, 0.4999, 0.0587], ["Ga", 0.0005, 0.834, 0.0582], ["Ga", 0.0006, 0.3332, 0.0582], ["N", 0.0, 0.5, 0.0728], ["N", 0.1667, 0.8333, 0.0728], ["N", 0.0, 0.0, 0.0728], ["N", 0.1667, 0.3333, 0.0728], ["N", 0.3333, 0.6667, 0.0728], ["N", 0.3333, 0.1667, 0.0728], ["N", 0.5, 0.5, 0.0728], ["N", 0.6667, 0.8333, 0.0728], ["N", 0.5, 0.0, 0.0728], ["N", 0.6667, 0.3333, 0.0728], ["N", 0.8333, 0.6667, 0.0728], ["N", 0.8333, 0.1667, 0.0728], ["Ga", 0.0, 0.5, 0.1168], ["Ga", 0.1667, 0.8333, 0.1168], ["Ga", 0.0, 0.0, 0.1168], ["Ga", 0.1667, 0.3333, 0.1168], ["Ga", 0.3333, 0.6667, 0.1168], ["Ga", 0.3333, 0.1667, 0.1168], ["Ga", 0.5, 0.5, 0.1168], ["Ga", 0.6667, 0.8333, 0.1168], ["Ga", 0.5, 0.0, 0.1168], ["Ga", 0.6667, 0.3333, 0.1168], ["Ga", 0.8333, 0.6667, 0.1168], ["Ga", 0.8333, 0.1667, 0.1168], ["N", 0.1667, 0.6667, 0.1312], ["N", 0.3333, 1.0, 0.1312], ["N", 0.1667, 0.1667, 0.1312], ["N", 0.3333, 0.5, 0.1312], ["N", 0.5, 0.8333, 0.1312], ["N", 0.5, 0.3333, 0.1312], ["N", 0.6667, 0.6667, 0.1312], ["N", 0.8333, 1.0, 0.1312], ["N", 0.6667, 0.1667, 0.1312], ["N", 0.8333, 0.5, 0.1312], ["N", 0.0, 0.8333, 0.1312], ["N", 1.0, 0.3333, 0.1312], ["Ga", 0.1667, 0.6667, 0.1752], ["Ga", 0.3333, 1.0, 0.1752], ["Ga", 0.1667, 0.1667, 0.1752], ["Ga", 0.3333, 0.5, 0.1752], ["Ga", 0.5, 0.8333, 0.1752], ["Ga", 0.5, 0.3333, 0.1752], ["Ga", 0.6667, 0.6667, 0.1752], ["Ga", 0.8333, 1.0, 0.1752], ["Ga", 0.6667, 0.1667, 0.1752], ["Ga", 0.8333, 0.5, 0.1752], ["Ga", 0.0, 0.8333, 0.1752], ["Ga", 1.0, 0.3333, 0.1752], ["N", 0.0, 0.5, 0.1896], ["N", 0.1667, 0.8333, 0.1896], ["N", 0.0, 0.0, 0.1896], ["N", 0.1667, 0.3333, 0.1896], ["N", 0.3333, 0.6667, 0.1896], ["N", 0.3333, 0.1667, 0.1896], ["N", 0.5, 0.5, 0.1896], ["N", 0.6667, 0.8333, 0.1896], ["N", 0.5, 0.0, 0.1896], ["N", 0.6667, 0.3333, 0.1896], ["N", 0.8333, 0.6667, 0.1896], ["N", 0.8333, 0.1667, 0.1896], ["Ga", 0.0, 0.5, 0.2336], ["Ga", 0.1667, 0.8333, 0.2336], ["Ga", 0.0, 0.0, 0.2336], ["Ga", 0.1667, 0.3333, 0.2336], ["Ga", 0.3333, 0.6667, 0.2336], ["Ga", 0.3333, 0.1667, 0.2336], ["Ga", 0.5, 0.5, 0.2336], ["Ga", 0.6667, 0.8333, 0.2336], ["Ga", 0.5, 0.0, 0.2336], ["Ga", 0.6667, 0.3333, 0.2336], ["Ga", 0.8333, 0.6667, 0.2336], ["Ga", 0.8333, 0.1667, 0.2336], ["N", 0.1667, 0.6667, 0.248], ["N", 0.3333, 1.0, 0.248], ["N", 0.1667, 0.1667, 0.248], ["N", 0.3333, 0.5, 0.248], ["N", 0.5, 0.8333, 0.248], ["N", 0.5, 0.3333, 0.248], ["N", 0.6667, 0.6667, 0.248], ["N", 0.8333, 1.0, 0.248], ["N", 0.6667, 0.1667, 0.248], ["N", 0.8333, 0.5, 0.248], ["N", 0.0, 0.8333, 0.248], ["N", 1.0, 0.3333, 0.248], ["H", 0.3333, 1.0, 0.2709], ["H", 0.1667, 0.1667, 0.2709], ["H", 0.3333, 0.5, 0.2709], ["H", 0.5, 0.8333, 0.2709], ["H", 0.6667, 0.6667, 0.2709], ["H", 0.6667, 0.1667, 0.2709], ["H", 0.8333, 0.5, 0.2709], ["H", 0.0, 0.8333, 0.2709], ["H", 1.0, 0.3333, 0.2709], ["Zr", 0.6377, 0.6652, 0.9406], ["Zr", 0.8769, 0.2083, 0.756], ["O", 0.6437, 0.8206, 0.9609], ["Zr", 0.8336, 0.4786, 0.6998], ["O", 0.6922, 0.1815, 0.783], ["O", 0.0979, 0.2066, 0.8409], ["O", 0.9701, 0.5805, 0.7958], ["O", 0.853, 0.1948, 0.9572], ["O", 0.1529, 0.6081, 0.736], ["Zr", 0.5088, 0.3904, 0.8099], ["O", 0.8667, 0.6696, 0.6761], ["O", 0.8623, 0.9941, 0.8231], ["O", 0.9681, 0.3407, 0.792], ["O", 0.4318, 0.1796, 0.7837], ["O", 0.8941, 0.7587, 0.7933], ["O", 0.7705, 1.0, 0.7739], ["Zr", 0.346, 0.0203, 0.9315], ["O", 0.8013, 0.3209, 0.7317], ["O", 0.3159, 0.3328, 0.7883], ["O", 0.5038, 0.8052, 0.7979], ["Zn", 0.137, 0.6805, 0.9423], ["O", 0.1557, 0.5503, 0.9096], ["O", 0.9907, 0.9709, 0.957], ["O", 0.7207, 0.0775, 0.8973], ["Zr", 0.3652, 0.6937, 0.909], ["O", 0.4082, 0.7068, 0.8627], ["O", 0.8198, 0.7121, 0.8519], ["O", 0.1451, 0.6916, 0.8536], ["O", 0.6573, 0.4893, 0.9059], ["O", 0.1889, 0.9904, 0.9042], ["Zr", 0.1816, 0.1178, 0.8682], ["O", 0.3272, 0.6319, 0.673], ["Zr", 0.6487, 0.7051, 0.8672], ["Zr", 0.3174, 0.0179, 0.8151], ["Zr", 0.8051, 0.3684, 0.8125], ["O", 0.9971, 0.5003, 0.9595], ["O", 0.6865, 0.426, 0.7837], ["O", 0.9672, 0.9696, 0.6714], ["O", 0.34, 0.1666, 0.9587], ["O", 0.6688, 0.8985, 0.8562], ["Zr", 0.5062, 0.6522, 0.6963], ["O", 0.5215, 0.0405, 0.9585], ["O", 0.5243, 0.4974, 0.8496], ["O", 0.1996, 0.862, 0.9592], ["O", 0.3322, 0.2807, 0.8961], ["Zr", 0.1468, 0.3454, 0.8058], ["O", 0.5071, 0.6331, 0.9058], ["Zn", 0.5038, 0.3442, 0.6914], ["O", 0.3463, 0.5268, 0.7266], ["Zr", 0.5958, 0.2518, 0.7499], ["O", 0.8069, 0.6538, 0.9603], ["O", 0.9243, 0.6437, 0.7322], ["O", 0.363, 0.1684, 0.6705], ["O", 0.0024, 0.493, 0.6757], ["Zr", 0.5254, 0.3353, 0.8775], ["O", 0.1418, 0.3236, 0.6716], ["O", 0.6229, 0.3277, 0.8378], ["Zr", 0.7491, 0.6271, 0.7577], ["Zr", 0.6343, 0.9849, 0.7004], ["Zr", 0.2413, 0.1687, 0.757], ["O", 0.6959, 0.3433, 0.9585], ["O", 0.5119, 0.8117, 0.726], ["Zr", 0.9919, 0.148, 0.6941], ["O", 0.4851, 0.4855, 0.9601], ["O", 0.0149, 0.2887, 0.8905], ["O", 0.5057, 0.4992, 0.6712], ["O", 0.185, 0.8891, 0.7309], ["O", 0.1518, 0.0077, 0.784], ["O", 0.3616, 0.1982, 0.8417], ["O", 0.522, 0.1773, 0.9052], ["O", 0.2364, 0.813, 0.7973], ["O", 0.286, 0.5601, 0.7905], ["Zr", 0.4655, 0.663, 0.7642], ["O", 0.8152, 0.1328, 0.6701], ["Zr", 0.3038, 0.6955, 0.8257], ["O", 0.7739, 0.7771, 0.9063], ["O", 0.9903, 0.6907, 0.9149], ["Zr", 0.0223, 0.3456, 0.9335], ["Zr", 0.3471, 0.0194, 0.6991], ["O", 0.1727, 0.8764, 0.6735], ["Zr", 0.9821, 0.7143, 0.8324], ["O", 0.3995, 0.8871, 0.9063], ["Zn", 0.5384, 0.9666, 0.8734], ["Zr", 0.6697, 0.9985, 0.8114], ["Zr", 0.8753, 0.0984, 0.8651], ["Zr", 0.6821, 0.1732, 0.9304], ["O", 0.042, 0.3109, 0.7247], ["O", 0.8208, 0.0618, 0.7216], ["O", 0.1385, 0.9383, 0.8416], ["Zr", 0.0035, 0.8536, 0.7053], ["O", 0.8538, 0.3683, 0.9099], ["O", 0.887, 0.4987, 0.8496], ["O", 0.7942, 0.1932, 0.8379], ["O", 0.0531, 0.1743, 0.7723], ["O", 0.5357, 0.074, 0.7246], ["O", 0.6356, 0.8293, 0.672], ["Zn", 0.3347, 0.3235, 0.9389], ["Zr", 0.1001, 0.7126, 0.7613], ["O", 0.1122, 0.0822, 0.7189], ["O", 0.1708, 0.3325, 0.957], ["Zr", 0.8203, 0.5122, 0.9302], ["O", 0.6195, 0.6615, 0.7333], ["O", 0.1617, 0.4771, 0.8401], ["Zr", 0.1701, 0.4925, 0.7032], ["O", 0.4667, 0.9802, 0.8336], ["O", 0.6775, 0.3537, 0.6717], ["O", 0.3233, 0.678, 0.9553], ["O", 0.6544, 0.4428, 0.7266], ["O", 0.8848, 0.8473, 0.7416], ["Zr", 0.9336, 0.9587, 0.7842], ["O", 0.5747, 0.5834, 0.7873], ["Zr", 0.0376, 0.4855, 0.8707], ["O", 0.9827, 0.0185, 0.8876], ["O", 0.4785, 0.9812, 0.6712], ["O", 0.4034, 0.2086, 0.727], ["Zr", 0.9818, 0.8783, 0.9196]]}, "definitions": "The barrier for holes is the channel's valence edge less the insulator's, and that for electrons is the insulator's conduction edge less the channel's. By our own rule, the glass's valence edge passes over one filled level for every 20 anions, which in oxides usually puts it 0.2 to 0.7 eV under the highest, and with nitrogen can put it further. Its conduction edge passes over up to as many empty levels that are spread over fewer than ten atoms.", "run_times": ["r²SCAN and HSE06 on the channel's crystal (4 atoms): 11 s on 16 vCPUs (Intel Xeon).", "melt, quench and vibrations of the glass with PET-MAD, 6 runs (104 atoms): 1,054 to 2,416 s each on 4 vCPUs (AMD EPYC, Intel Xeon).", "r²SCAN relaxation of the glass in the DFT code, 6 runs (104 atoms): 164 to 324 s each on 16 vCPUs (AMD EPYC, Intel Xeon).", "levels of the glass in the DFT code, once with HSE06 and twice with dielectric-dependent PBE0, 6 runs (104 atoms): 260 to 695 s each on 16 vCPUs (AMD EPYC, Intel Xeon).", "melt and quench of the insulator on the channel with PET-MAD, 10 runs (284 atoms): 1,395 to 2,410 s each on 16 vCPUs (AMD EPYC).", "r²SCAN relaxation of the stack in the DFT code, 10 runs (374 atoms): 320 to 895 s each on 16 vCPUs (AMD EPYC, Intel Xeon)."]}